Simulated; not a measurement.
{"film": "amorphous In–Ga–Zn oxide (In:Ga:Zn = 3:2:1)", "atoms_in_a_cell": {"In": 36, "Ga": 24, "Zn": 12, "O": 102}, "method": "Plane-wave PAW calculations in our DFT code, on periodic amorphous cells of about 72 metal atoms, which a learned potential quenched and r²SCAN relaxed. The other methods are single points there, and the nuclei are at rest. DD-PBE0 has 1/ε∞ of exact exchange, and HISS is a double range-separated hybrid. DD-RSH-CAM has Thomas and Fermi's range here, counting the d shells, which isn't fitted to ε(q) as the published method's is. In the gaps that share is 0.267 and that range 1.28 Å⁻¹, while for ε∞ DD-PBE0's share is 1.11 over r²SCAN's ε∞ of the cell. The structures are from the one k-point (¼, ¼, ¼), and the levels and masses from a 2×2×2 mesh that includes Γ. Permittivities are by perturbation theory, with the field on a shifted 2×2×2 mesh. The middle of the smooth cutoff is at 540 eV, or 510 in the hybrids and 570 in TASK, and the ageing's trials were at 330.", "film's_making": "The film is modelled by 8 cubic, periodic and stoichiometric cells of 174 atoms, with no surface and no hydrogen of their own. A learned potential cooled each from a melt, at 10 K/ps from 1,900 to 700 K, at no pressure. r²SCAN relaxed the cells to zero pressure, though a cube keeps a shear stress of about 1 GPa, and aged them: it put a vacancy (neutral, and +2) or a proton at each O, or a hydride beside each metal atom, relaxed, undid that and relaxed again, and kept any form that was over 0.04 eV lower with no O–O or metal–metal bond. A wider search can still find lower ones. A sputtered or ALD film isn't made so, and its structure may differ.", "definitions": "The gap is from the highest filled level to the lowest empty one. The former is a localised tail state, so it isn't a Tauc gap. An edge's zero is the electrostatic potential within 0.5 Å of the O nuclei, less the free atom's, as a mean. It depends on the PAW datasets, so only changes between films in one method mean anything. Those aren't band offsets, since the zero moves with O's neighbours, as a core level does. The mass is the mean of three at the conduction band's minimum, with no carriers. The ions' part is harmonic and at fixed strain, and one soft mode can raise it greatly, so a film's is its cells' median. A metal atom is bonded to each O within 2.65 Å for In, 2.4 for Ga and 2.5 for Zn. The number of atoms that a state is spread over is the inverse of the sum of their shares' squares. Bragg strength is the mean of the three largest |⟨exp(ik·r)⟩|², and crystal-like atoms are counted by Steinhardt's q₆, each for the more ordered of the cations and the anions. A cell that passed 0.35 or 25% was dropped.", "known_errors": "In one cell of InGaZnO₄, Γ alone gave gaps within 0.05 eV (1.1%) of this mesh's in r²SCAN, TASK, HSE06, PBE0, DD-RSH-CAM and G₀W₀, and finer meshes raised r²SCAN's ε∞ by 0.4%. G₀W₀'s gap there, at Γ, was 21% wider from HSE06 than from r²SCAN. Before any ageing, eight cells of InGaZnO₄ that were three times as large had mean gaps at Γ 11 ± 4% narrower in r²SCAN and 7 ± 2% in HSE06 than eight of this size (with standard errors). So the gap isn't converged in size, probably since a larger cell holds a deeper tail state. In r²SCAN those cells were 1.3 ± 0.8% denser, and their mean bonds 0.1 to 0.2% longer. For ten cells drawn at random across the films, r²SCAN in VASP (at 600 eV, with its own PAW datasets) gave gaps at Γ 1.2 to 2.7% narrower than our DFT code's, and pressures of 0.8 to 1.1 GPa, which our DFT code's stiffnesses turn into 0.8 to 1.2% more volume. With harder datasets, at 750 eV and Γ alone, one of them had −0.6 GPa.", "lab_check": "Against measured films, r²SCAN's densities of InGaZnO₄, In₂O₃ and Ga₂O₃ were 2.3% off and the peaks of six bond lengths 0.9% (root mean squares), within our bars of 5 and 2%. Ten measured gaps, of eight compositions from In:Ga:Zn 1:0:1 to Ga₂O₃, were compared with the nearest of ours. On average HSE06's were 21% too narrow, which misses our bar of 15%, r²SCAN's 56%, TASK's 25% and those of G₀W₀ on r²SCAN 6%, while HISS's were 8% too wide, DD-PBE0's 9% and DD-RSH-CAM's 34%. A measured gap is an extrapolated onset, which leaves out the tail states that set these. HSE06's changes with composition were off by 18% of the measured changes (0.14 eV), within our bar of 50%. With no bar set, for InGaZnO₄ and Ga₂O₃ the root of DD-PBE0's ε∞ was 3 to 5% under the refractive index at 620 to 980 nm, and that ε∞ with the ions' part was 1 and 10% over the static permittivity. The masses and edges weren't checked.", "cell": 4, "structure_in_r²SCAN": {"cube's_side_Å": 13.0278, "positions_Å": ["In 0.005 12.716 9.135", "In 12.802 5.119 0.880", "In 2.194 1.150 6.061", "In 9.324 3.829 9.136", "In 3.682 0.840 0.309", "In 12.792 6.357 4.412", "In 8.335 10.232 7.175", "In 10.159 6.960 6.642", "In 4.887 12.938 3.193", "In 6.272 4.315 9.771", "In 5.569 3.373 4.415", "In 12.123 5.447 10.450", "In 10.480 12.717 12.468", "In 6.090 11.075 9.364", "In 1.686 2.927 11.140", "In 7.672 8.261 1.307", "In 3.094 11.882 8.102", "In 7.243 7.447 4.536", "In 10.431 7.305 2.644", "In 10.510 2.324 1.344", "In 4.794 9.588 6.375", "In 9.187 4.318 3.870", "In 3.864 2.973 7.941", "In 9.624 5.615 12.845", "In 7.444 1.206 1.794", "In 1.096 9.256 6.013", "In 12.547 2.970 3.670", "In 4.089 8.147 12.944", "In 12.889 12.157 5.538", "In 9.462 12.956 9.330", "In 6.262 11.031 0.266", "In 2.672 4.699 5.082", "In 12.655 10.951 2.435", "In 3.013 11.114 11.143", "In 10.668 9.757 4.801", "In 11.611 2.472 11.237", "Ga 10.380 9.771 0.855", "Ga 8.571 10.152 11.389", "Ga 5.364 3.244 12.715", "Ga 4.601 1.246 10.149", "Ga 6.737 7.732 7.633", "Ga 12.687 10.501 11.225", "Ga 3.389 5.763 10.241", "Ga 7.773 4.982 6.493", "Ga 2.776 5.614 0.150", "Ga 0.339 3.092 8.296", "Ga 0.528 0.236 12.978", "Ga 1.436 0.738 2.856", "Ga 8.607 7.061 9.858", "Ga 6.263 6.436 11.964", "Ga 3.976 8.222 9.425", "Ga 2.802 10.661 1.172", "Ga 0.984 6.325 7.683", "Ga 4.958 9.450 2.879", "Ga 5.199 12.875 6.159", "Ga 4.936 6.082 2.551", "Ga 11.438 4.319 6.465", "Ga 2.688 3.289 2.152", "Ga 8.547 2.375 12.064", "Ga 10.162 0.176 3.858", "Zn 7.186 1.994 7.817", "Zn 11.781 9.476 8.032", "Zn 2.721 7.856 3.490", "Zn 7.782 1.373 4.935", "Zn 0.750 8.612 0.004", "Zn 10.551 1.405 7.016", "Zn 2.929 11.057 4.453", "Zn 4.442 5.923 7.080", "Zn 10.982 7.927 11.538", "Zn 7.545 4.450 1.554", "Zn 7.594 11.237 3.863", "Zn 0.889 8.361 9.785", "O 4.042 9.246 4.494", "O 4.026 10.000 9.616", "O 0.718 0.932 4.578", "O 12.389 6.598 2.376", "O 6.226 8.152 12.820", "O 1.177 7.859 4.556", "O 3.542 8.697 1.892", "O 4.451 7.208 10.965", "O 11.271 1.368 3.038", "O 2.424 7.131 9.353", "O 2.493 6.046 6.666", "O 1.038 12.746 7.163", "O 3.846 11.143 2.624", "O 1.026 10.926 4.239", "O 4.803 7.886 7.793", "O 6.533 10.176 2.202", "O 11.013 11.501 1.012", "O 2.478 12.108 12.950", "O 8.473 12.863 3.148", "O 11.678 3.869 1.973", "O 0.709 4.499 4.521", "O 9.282 5.551 2.161", "O 8.703 6.083 5.208", "O 1.801 4.820 1.427", "O 1.343 9.621 11.262", "O 2.653 4.769 11.540", "O 2.099 7.291 12.782", "O 9.976 3.503 12.597", "O 11.146 9.430 2.631", "O 5.657 2.302 9.037", "O 6.873 10.893 11.305", "O 12.333 5.968 6.623", "O 10.112 9.007 7.167", "O 6.212 1.575 3.508", "O 12.404 10.575 9.423", "O 5.013 1.597 11.896", "O 0.533 8.182 7.766", "O 7.595 5.909 0.158", "O 5.156 11.408 7.382", "O 2.774 10.326 6.649", "O 6.173 4.782 2.933", "O 3.555 6.128 3.733", "O 3.497 3.239 3.808", "O 1.867 2.930 7.123", "O 5.773 12.920 1.136", "O 11.614 6.191 12.502", "O 8.419 6.981 8.006", "O 12.225 7.470 10.075", "O 3.198 0.810 2.338", "O 9.622 1.043 5.392", "O 11.890 1.291 12.979", "O 5.918 11.791 4.689", "O 3.580 12.886 5.006", "O 11.034 7.628 4.786", "O 1.123 9.940 1.329", "O 1.076 2.445 2.342", "O 9.771 7.922 0.657", "O 9.053 1.809 8.265", "O 4.365 4.956 8.889", "O 7.068 9.302 8.656", "O 1.783 1.527 12.608", "O 12.086 2.711 6.994", "O 3.120 2.307 9.812", "O 4.469 6.107 0.746", "O 0.254 1.868 9.745", "O 6.816 8.885 6.046", "O 11.066 4.188 4.684", "O 6.924 6.402 10.211", "O 12.686 12.306 11.583", "O 0.667 4.881 8.891", "O 7.919 11.887 8.435", "O 11.879 9.377 12.501", "O 11.325 3.705 9.573", "O 8.596 8.304 3.201", "O 8.944 0.972 0.315", "O 8.874 10.693 5.220", "O 13.012 3.991 11.856", "O 4.206 10.258 12.811", "O 0.527 12.694 1.722", "O 8.536 10.178 0.258", "O 5.422 4.712 11.645", "O 3.838 0.780 7.391", "O 9.854 4.858 7.251", "O 11.360 11.796 4.138", "O 6.388 1.227 6.266", "O 9.765 11.479 10.918", "O 5.926 7.646 2.906", "O 8.698 2.857 2.456", "O 4.494 4.003 6.181", "O 3.975 3.026 0.854", "O 12.280 10.243 6.234", "O 7.429 4.085 8.047", "O 7.053 2.876 0.336", "O 6.320 6.249 6.374", "O 4.590 12.461 10.045", "O 7.623 3.588 5.192", "O 1.895 12.125 9.721", "O 11.213 12.967 8.161", "O 7.906 3.246 10.609", "O 9.224 8.533 10.789", "O 9.900 1.230 10.950", "O 9.730 5.745 10.519"], "greatest_shear_stress_from_being_held_cubic_GPa": 1.0}, "network_in_r²SCAN": {"percent_of_atoms_by_their_number_of_bonds": {"In": {"5": 39, "6": 56, "7": 6}, "Ga": {"4": 58, "5": 42}, "Zn": {"4": 58, "5": 42}, "O": {"3": 45, "4": 54, "5": 1}}, "bonds'_quartiles_Å": {"In–O": [2.109, 2.158, 2.236], "Ga–O": [1.844, 1.873, 1.932], "Zn–O": [1.944, 2.014, 2.12]}, "percent_of_linked_polyhedra_that_share": {"a corner": 74, "an edge": 25, "a face": 1}, "radius_of_a_cell's_widest_void_to_the_nuclei_Å": 2.7, "Bragg_strength": 0.19, "percent_of_crystal-like_atoms": 0, "mean_Bader_charges_e": {"In": 1.95, "Ga": 1.94, "Zn": 1.32, "O": -1.3}}, "edge_states_in_HSE06": {"highest_filled": {"atoms_that_it_is_spread_over": 5, "percent_on": {"In": 4, "Ga": 1, "Zn": 1, "O": 94}}, "lowest_empty": {"atoms_that_it_is_spread_over": 153, "percent_on": {"In": 30, "Ga": 11, "Zn": 7, "O": 52}}}, "warnings_on_these_values": ["permittivities: soft_polar_mode"], "values": {"gap, in eV": {"r²SCAN": 1.33, "TASK": 2.31, "HSE06": 2.38, "HISS": 3.36, "DD-PBE0": 3.24, "DD-RSH-CAM": 4.0, "G₀W₀ on r²SCAN": 2.68}, "valence edge against a reference at the O atoms, in eV": {"r²SCAN": -10.26, "TASK": -10.8, "HSE06": -11.03, "HISS": -12.1, "DD-PBE0": -11.56, "DD-RSH-CAM": -12.34}, "conduction edge against a reference at the O atoms, in eV": {"r²SCAN": -8.92, "TASK": -8.48, "HSE06": -8.65, "HISS": -8.74, "DD-PBE0": -8.32, "DD-RSH-CAM": -8.34}, "electron's effective mass, in m₀": {"r²SCAN": 0.222, "TASK": 0.275, "HSE06": 0.245}, "optical permittivity ε∞": {"r²SCAN": 4.16, "DD-PBE0": 3.77}, "ions' part of the static permittivity": {"r²SCAN": 10.7}, "density, in g/cm³": {"r²SCAN": 6.18}, "mean In–O bond, in Å": {"r²SCAN": 2.189}, "mean Ga–O bond, in Å": {"r²SCAN": 1.905}, "mean Zn–O bond, in Å": {"r²SCAN": 2.043}, "mean number of bonds of In": {"r²SCAN": 5.67}, "mean number of bonds of Ga": {"r²SCAN": 4.42}, "mean number of bonds of Zn": {"r²SCAN": 4.42}, "mean number of bonds of O": {"r²SCAN": 3.56}}, "ageing_in_r²SCAN": {"trials": 378, "of_which_lowered_the_cell": 0, "lower_forms_taken": 0, "each_cell's_fall_in_energy_eV": [0.0], "like_trials_afterwards_at_random_sites": 24, "falls_of_over_0.04_eV_in_those": []}, "note_on_the_runs": "A run of the ageing, or of its test, holds dozens to hundreds of relaxations, of which only the longest gives the steps and atoms below. A figure in a warning there is one run's.", "run_times": ["anneals by molecular dynamics, and relaxations with a learned potential, and not DFT, 7 runs (174 atoms): 110 to 1,109 s each on one shared H100.", "r²SCAN relaxation of the atoms and the volume, in our DFT code (174 atoms): 35 s on 16 vCPUs (AMD EPYC).", "r²SCAN relaxations that age the cell, in our DFT code, 2 runs (173 to 175 atoms): 232 to 1,222 s each on one H200.", "permittivities by perturbation theory, in r²SCAN and then DD-PBE0, in our DFT code (174 atoms): 179 s on one H200.", "single points in r²SCAN, TASK, HSE06, HISS, DD-PBE0, DD-RSH-CAM, with the search for lower states, in our DFT code (174 atoms): 230 s on one H200.", "G₀W₀ on r²SCAN, in our DFT code (174 atoms): 42 s on one H200.", "effective masses by perturbation theory, in r²SCAN, TASK and HSE06, in our DFT code (174 atoms): 29 s on one H200.", "r²SCAN relaxations that test the cell's ageing, in our DFT code (173 atoms): 108 s on one H200."]}